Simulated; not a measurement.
{"material": "amorphous Si₆₀C₄₀ at 2.266 g/cm³", "nominal_atomic_percent": {"C": 40.0, "Si": 60.0}, "how_its_cells_were_made": "Learned potentials (NEPs) cooled 6 melts of about 100 atoms (starting temperature 3200 to 3500 K) at 28 to 470 K/ps, at the stated density. Of several coolings of each, the amorphous one of lowest energy was annealed by the learned potential PET-MAD. The amorphous ones were 5 from the NEP fitted to PBEsol. VASP, in r²SCAN+rVV10 without spin, then relaxed each glass's atoms at 0 K. Springs hindered gas molecules from forming while it was hot. The density is an input. So fast a quench leaves far more dangling bonds than a real film has, and the composition may really crystallise or unmix.", "remarks": ["Some of these results are doubtful; see the notes after them."], "cell": "Number 1 of 3. One cell's values scatter about the glass's.", "atoms_in_the_cell": {"C": 40, "Si": 60}, "structure": {"method": "A learned potential's quench, last relaxed in r²SCAN+rVV10 by our DFT code.", "cubic_cell_side_angstrom": 11.664, "positions_angstrom": {"C": [[1.92, 5.45, 3.79], [6.52, 7.76, 5.82], [1.18, 7.4, 6.57], [3.08, 3.29, 5.8], [7.19, 6.4, 9.54], [9.88, 8.33, 1.59], [4.43, 7.46, 3.57], [8.11, 2.31, 10.63], [8.08, 3.24, 3.59], [6.64, 10.42, 6.1], [10.28, 0.15, 6.07], [8.31, 4.97, 6.35], [10.22, 7.09, 10.37], [7.57, 1.98, 6.41], [6.85, 9.86, 1.72], [7.94, 9.01, 10.9], [6.08, 6.92, 0.9], [11.42, 5.52, 1.18], [5.5, 4.34, 11.27], [9.92, 0.23, 7.39], [9.3, 11.3, 0.35], [8.66, 8.76, 8.01], [10.2, 2.48, 1.4], [6.05, 0.71, 3.76], [11.22, 7.28, 3.97], [7.89, 6.57, 3.53], [10.96, 3.1, 6.39], [3.82, 9.29, 5.66], [8.66, 5.26, 0.81], [4.86, 0.8, 6.73], [9.11, 9.17, 4.7], [5.68, 3.87, 7.97], [6.4, 9.22, 3.05], [3.84, 6.14, 6.53], [10.65, 3.95, 10.25], [0.76, 10.19, 4.77], [1.67, 8.23, 1.98], [5.93, 4.61, 4.97], [10.29, 4.6, 3.74], [6.96, 1.6, 1.27]], "Si": [[5.12, 4.18, 3.24], [7.01, 5.65, 11.43], [9.52, 7.86, 3.43], [2.38, 2.88, 8.79], [7.22, 6.1, 5.25], [9.46, 2.08, 7.41], [6.58, 2.37, 2.92], [9.72, 10.31, 8.54], [4.5, 9.41, 3.63], [4.66, 4.45, 6.34], [9.06, 3.3, 9.39], [1.37, 0.41, 4.84], [9.91, 2.8, 3.3], [1.33, 5.36, 11.65], [2.88, 3.71, 3.9], [8.34, 10.79, 10.36], [2.06, 5.89, 5.8], [6.17, 2.0, 7.73], [3.68, 6.45, 8.48], [6.55, 0.58, 5.58], [5.65, 7.73, 9.27], [1.36, 3.84, 6.83], [8.59, 7.71, 9.64], [6.87, 8.85, 7.36], [4.85, 10.63, 6.46], [7.5, 4.84, 8.24], [8.6, 9.56, 0.91], [8.75, 1.49, 0.56], [0.94, 8.56, 3.61], [9.99, 6.71, 0.59], [11.51, 8.51, 10.06], [8.59, 4.99, 2.81], [11.01, 1.65, 5.13], [10.16, 4.72, 5.71], [1.26, 7.05, 8.48], [6.27, 7.34, 2.74], [7.25, 9.26, 4.76], [4.25, 0.12, 2.96], [6.38, 2.59, 11.42], [2.17, 1.55, 2.9], [0.75, 3.16, 10.63], [4.48, 4.32, 9.44], [0.24, 8.85, 0.94], [3.11, 1.57, 6.54], [4.65, 7.54, 5.51], [6.24, 8.59, 11.62], [10.64, 10.16, 5.37], [11.42, 5.7, 9.83], [0.06, 5.64, 3.1], [7.48, 3.55, 5.36], [11.13, 11.15, 0.71], [9.68, 8.45, 6.48], [10.21, 4.18, 0.49], [0.31, 1.69, 0.97], [6.27, 11.66, 1.95], [6.84, 1.02, 9.81], [11.18, 6.88, 5.83], [1.95, 8.87, 5.6], [4.7, 5.54, 1.17], [2.89, 6.79, 2.58]]}}, "density": {"method": "It's an input.", "g_per_cm3": 2.27}, "pressure": {"method": "The static pressure at that density, in r²SCAN+rVV10 by our DFT code.", "known_error": "It was within 1.5 GPa of VASP's in 19 films. It depends on the quench, and isn't a prediction of a deposited film's stress.", "caution": "Some of these results are doubtful; see the notes after them.", "gpa": -10.2, "notes_on_the_results": {"caution": ["At this density the quenched network is strongly stretched, so the values below aren't those of a film that is free of stress."]}}, "thermal_conductivity": {"method": "Calculated by the harmonic theory of Allen and Feldman, in r²SCAN+rVV10 without spin, by our plane-wave PAW DFT code. That relaxed the cell's atoms again at its volume, to 0.003 eV/Å, and found its force constants by perturbation theory, at 500 eV and the k-point (¼, ¼, ¼). They were interpolated to 4×4×4 wavevectors. The long-ranged forces of the Born charges are left out in this cell, where the filled and empty levels at that k-point, which may be a defect's, lie within 0.5 eV, and the levels there are smeared by 0.05 eV. A mode's diffusivity sums its couplings to the others by the heat flux, and we gave that sum's delta function a Gaussian's standard deviation of 1.4 meV, which is four spacings of the lower half of the modes. The modes have Bose–Einstein statistics, and the structure is frozen at every temperature. Anharmonicity, the long free paths of sound waves, any electrons' heat and a film's interfaces are left out.", "known_error": "It failed its check, and can read far too low. For 17 films of silicon nitride, silicon and carbon at room temperature, it gave a median 0.7 of the measured value, and 0.4 to 1.0 for eight in ten. It told them apart no better than one constant does. Hydrogenated silicon came out at a third of the measured value, and a bulk diamond-like carbon at under a tenth. Three carbon films read 0.8 to 1.5 at room temperature, and 0.4 to 0.9 at 100 K.", "cautions": ["Some of these results are doubtful; see the notes after them."], "at_300_k_w_per_m_k": 0.865, "along_x_y_and_z_at_300_k_w_per_m_k": [0.754, 0.998, 0.842], "by_temperature_w_per_m_k": {"100 K": 0.416, "150 K": 0.609, "200 K": 0.733, "250 K": 0.812, "300 K": 0.865, "400 K": 0.926, "500 K": 0.958, "600 K": 0.977}, "notes_on_the_results": {"cautions": ["In this cell, halving or doubling the Gaussian changes the value at 100 K by 19%."]}}, "notes_on_the_results": {"remarks": ["1 of the 6 melts ended with crystallites or stacked layers, and is left out.", "At this density 2 of the 6 melts ended with a large hole, or with no network that runs through the cell in all three directions, and are left out.", "The cells that count have small voids, as 4% of their volume lies over 2.5 Å from any atom."]}, "run_times": ["r²SCAN+rVV10 relaxation, perturbation theory and Allen–Feldman sums in our DFT code (100 atoms): 554 s on 16 vCPUs (AMD EPYC)."]}